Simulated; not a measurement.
{"formula": "Na2BiAtO6", "space_group": "P2_1/c", "property": "spin–orbit splittings at the band edges", "method": {"name": "r²SCAN with spin–orbit coupling", "program": "dft", "known_error": "In our tests on 11 semiconductors with no atom heavier than tellurium, r²SCAN's split-off energies were typically 5% under the measured ones (in Carrier and Wei, arXiv:cond-mat/0403409), while its gaps are usually too narrow, and its spin splittings have had only one test against measurement (Sakano et al., arXiv:1205.3005)."}, "notes": ["The bands, and so the gap, were made self-consistent with spin–orbit coupling, with no atom moved.", "The crystal has an inversion, which with time reversal keeps every level twofold, so no band's spins are split.", "Coordinates of k are in the reciprocal axes of the conventional cell.", "The remaining notes are on the crystal's structure and ground state.", "Nearly all the compounds of At from which the hull is built are copies of like elements' compounds, so a missing competing phase is likelier than usual.", "Spin–orbit coupling, left out unless a result names it, is strong in At. In our r²SCAN tests it raised four astatides' formation energies by 0.2 eV per At atom, lowered KAtF₄'s by as much, and narrowed the astatides' gaps by up to 0.9 eV.", "With spin–orbit coupling a gap in r²SCAN is usually too narrow, so it needn't be nearer the real one than the gap without."], "values": {"r²SCAN_gap_without_the_coupling_eV": 0.6, "r²SCAN_gap_with_the_coupling_eV": 0.43, "valence_top_at": "zone-boundary point k = (0.5, 0.5, −0.5)", "conduction_bottom_at": "zone-boundary point k = (0.5, 0, −1)", "valence_spin_splitting_meV": 0, "valence_spin_splitting_coefficient_α_eV_Å": 0, "conduction_spin_splitting_meV": 0, "conduction_spin_splitting_coefficient_α_eV_Å": 0}, "structure": {"cell": {"a": 5.671, "b": 5.806, "c": 9.901, "beta": 125.01}, "sites": [["Na", "4e", 0.2608, 0.0467, 0.7496], ["Bi", "2a", 0, 0, 0], ["At", "2d", 0.5, 0, 0.5], ["O", "4e", 0.14, 0.0407, 0.2483], ["O", "4e", 0.2498, 0.6998, 0.0565], ["O", "4e", 0.3597, 0.1988, 0.0571]], "relaxed_in": "r²SCAN", "starting_structure": "a guess, made by putting other elements into another crystal's structure, with its cell estimated from like compounds, by learned potentials and a fit to DFT's volumes"}, "ground_state": {"method": "r²SCAN", "program": "dft", "energy_above_hull_meV_per_atom": 29, "magnetic_order": "none"}, "notes_on_the_results": {"notes": ["Without the coupling, neither edge is a threefold level that lies clear of the other bands, so no split-off energy is given.", "The remaining notes are on the crystal's structure and ground state.", "At its size, the gap in r²SCAN is typically 20 to 40% too narrow, by our tests, and can be under half the real one."]}, "run_times": {"this_property": ["r²SCAN+SOC single point with band energies (20 atoms, 60 k-points, with a search for the band edges over many further k-points): 5.1 min on 16 vCPUs (AMD EPYC)."]}}